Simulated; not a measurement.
{"formula": "NbGa2", "space_group": "I4_1/amd", "property": "electric field gradients and quadrupole couplings", "method": {"name": "r²SCAN", "program": "dft", "known_error": "In our tests on 74 crystals, 83 quadrupole couplings of various elements lay typically 10% from the measured ones, and within 25% four times in five, though small ones can be far off."}, "notes": ["The gradients are for atoms at rest. Vzz is the tensor's principal value of largest size. A coupling is the size of eQVzz/h, for the isotope's tabulated quadrupole moment Q (Stone, IAEA, INDC(NDS)-0833, 2021). A site's number counts its element's sites in the structure's order."], "caution": "Some of these results are doubtful; see the notes after them.", "structure": {"origin_choice": 2, "cell": {"a": 3.861, "c": 25.905}, "sites": [["Nb", "8e", 0, 0.25, 0.303], ["Ga", "8e", 0, 0.25, 0.1249], ["Ga", "8e", 0, 0.25, 0.7837]], "relaxed_in": "r²SCAN", "starting_structure": "a calculated one from the Alexandria database"}, "values": {"sites": {"Nb": {"Vzz_1e21_V_per_m2": 1.35, "asymmetry": 0.86, "isotope": "93Nb", "quadrupole_coupling_size_MHz": 10.4, "highest_NQR_line_MHz": 1.63}, "Ga1": {"Vzz_1e21_V_per_m2": 13.2, "asymmetry": 0.06, "Vzz_axis": "at right angles to c", "isotope": "69Ga", "quadrupole_coupling_size_MHz": 54.6, "highest_NQR_line_MHz": 27.3}, "Ga2": {"Vzz_1e21_V_per_m2": 7.18, "asymmetry": 0.42, "Vzz_axis": "along c", "isotope": "69Ga", "quadrupole_coupling_size_MHz": 29.7, "highest_NQR_line_MHz": 15.3}}}, "ground_state": {"method": "r²SCAN", "program": "dft", "energy_above_hull_meV_per_atom": 39, "magnetic_order": "none"}, "notes_on_the_results": {"notes": ["By Löwdin's projections, Ga1's p orbital along the axis of Vzz holds 0.54 electrons, and the two across it 0.77 each on average; Ga2's p orbital along the axis of Vzz holds 0.64 electrons, and the two across it 0.77 each on average. These counts move charge from anions to cations, so they compare only between sites with like neighbours, and to about 0.03 electron. In our tests such counts followed large changes of a gradient, but not always those of about 10%.", "At Nb, a coarser mesh of k-points may change the gradient by up to a quarter, or by 0.04 × 10²¹ V/m² where it is small.", "Where the asymmetry is near 1, Vzz's sign and axis say little.", "The remaining notes are on the crystal's structure and ground state.", "Another structure of this formula, one built by analogy with a form of TaRh₂, in space group Pnma, lies 39 meV per atom below the crystal."]}, "run_times": {"this_property": ["r²SCAN single point with electric field gradients (12 atoms, 1,152 k-points): 13 s on 16 vCPUs (Intel Xeon).", "r²SCAN single point with electric field gradients (12 atoms, 484 k-points): 17 s on 4 vCPUs (AMD EPYC).", "r²SCAN single point (12 atoms, 484 k-points): 25 s on 4 vCPUs (AMD EPYC).", "Together these used 6.3 vCPU-minutes."]}}